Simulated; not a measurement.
{"formula": "Cs2AgSc3F12", "space_group": "R-3m", "property": "effective masses", "method": {"name": "r²SCAN without spin–orbit coupling or phonons, as the bare bands' conductivity masses, averaged over each edge's carriers at 300 K", "program": "The DFT code and BoltzTraP2 26.3.1", "known_error": "We have no test on bands as narrow as its holes', whose masses depend strongly on the functional, and whose real carriers often hop as small polarons, while in our tests the electrons' masses of 12 semiconductors were 8% off HSE06's."}, "notes": ["A carrier's mass is the harmonic mean over directions.", "The distance to the next band is the least at one k-point, among the states within 0.1 eV of the edge.", "Spin–orbit coupling splits a degenerate valence top, and can make the holes' density-of-states mass lighter.", "Coordinates of k are in the reciprocal axes of the conventional cell.", "The remaining notes are on the crystal's structure and ground state.", "r²SCAN puts Cu's and Ag's filled d levels too high, so such a compound's gap is typically 1 to 2 eV too narrow, and can close."], "values": {"electron_mass_mₑ": 0.74, "electron_masses_by_direction_mₑ": {"in the ab plane": 0.78, "along c": 0.67}, "electron_density_of_states_mass_mₑ": 0.72, "effective_density_of_conduction_states_at_300_K_per_cm3": 1.5e+19, "conduction_bottom_at": "Γ", "distance_to_the_next_conduction_band_eV": 0.2, "hole_mass_mₑ": 21, "hole_masses_by_direction_mₑ": {"in the ab plane": 38, "along c": 12}, "hole_density_of_states_mass_mₑ": 24, "effective_density_of_valence_states_at_300_K_per_cm3": 2.9e+21, "valence_top_at": "zone-boundary point k = (0, 0, 1.5)", "distance_to_the_next_valence_band_eV": 0.0}, "structure": {"cell": {"a": 7.796, "c": 18.444}, "sites": [["Cs", "6c", 0, 0, 0.3786], ["Ag", "3a", 0, 0, 0], ["Sc", "9d", 0.5, 0, 0.5], ["F", "18h", 0.1264, 0.8736, 0.1676], ["F", "18h", 0.1651, 0.8349, 0.9401]], "relaxed_in": "r²SCAN", "starting_structure": "a calculated one from the Alexandria database"}, "ground_state": {"method": "r²SCAN", "program": "dft", "energy_above_hull_meV_per_atom": 24, "magnetic_order": "none"}, "notes_on_the_results": {"notes": ["Two bands meet at the valence top, to within 5 meV."]}, "run_times": {"this_property": ["r²SCAN single point with band energies, 2 runs (18 atoms, 3×3×3 k-mesh): 18 s (bands at 6 k-points) and 29 s (bands at 31 k-points) on 4 vCPUs (Intel Xeon).", "r²SCAN single point with band energies, 3 runs (18 atoms, 3×3×3 k-mesh): from 9 s to 27 s (both of those: bands at 320 k-points) on 16 vCPUs, summing to 50 s.", "BoltzTraP2, band interpolation and Boltzmann transport (18 atoms, 5 bands, 66 irreducible k-points): 6 s on 4 vCPUs (Intel Xeon).", "Together these used 17 vCPU-minutes."]}}